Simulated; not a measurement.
{"formula": "NiPtCuAl", "space_group": "F-43m", "property": "relaxed structure and formation energy", "method": {"name": "r²SCAN", "program": "our DFT code", "known_error": "On magnetic metals in our tests, it missed measured formation enthalpies by 0.08 eV per atom and volumes by 2% on average. Its competing phases and elements may have used any of our builds. Put on one zero, their energies agreed within 0.13 meV per atom in nine of ten, but about one magnetic run in fifty ended in another state."}, "notes": ["A learned potential took the relaxation's first steps, and DFT finished it. No distortion of lower symmetry was looked for, except any that an order of spins or orbitals brings, so the crystal may be unstable against one.", "The values with spin–orbit coupling rest on a further run, with no atom moved and the spins started along c. All the others leave it out. In our tests on six compounds, our DFT code and VASP differed by 0.01 eV per atom on average in the coupling's effect on the formation energy.", "The hull is built from a list of measured and predicted phases of these elements, in the same method. Most of those were relaxed by a learned potential and then loosely by DFT, which in a few left the potential's cell as it was.", "In our tests the cohesive energies of 22 transition metals missed by 0.4 eV per atom on average, and a compound carries its elements' errors in proportion.", "The states at the Fermi level are averaged over about 0.1 eV.", "The formation energy is relative to ferromagnetic fcc Ni, fcc Pt, fcc Cu and fcc Al.", "Our list of phases has no other structure of this formula, so none was compared."], "caution": "Some of these results are doubtful; see the notes after them.", "structure": {"cell": {"a": 5.869}, "sites": [["Ni", "4a", 0, 0, 0], ["Pt", "4b", 0.5, 0.5, 0.5], ["Cu", "4c", 0.25, 0.25, 0.25], ["Al", "4d", 0.75, 0.75, 0.75]], "relaxed_in": "r²SCAN", "before_relaxation": {"source": "a calculated one from the Open Quantum Materials Database", "space_group": "F-43m", "cell": {"a": 5.92}, "sites": [["Ni", "4a", 0, 0, 0], ["Pt", "4b", 0.5, 0.5, 0.5], ["Cu", "4c", 0.25, 0.25, 0.25], ["Al", "4d", 0.75, 0.75, 0.75]]}}, "values": {"formation_energy_eV_per_atom": -0.546, "energy_above_hull_meV_per_atom": 33, "cohesive_energy_eV_per_atom": 5.0, "band_gap_eV": 0.0, "states_at_fermi_level_per_eV_per_atom": 0.48, "unenhanced_sommerfeld_coefficient_mJ_per_K2_per_mol_of_atoms": 1.13, "density_g_per_cm3": 11.31, "volume_Å3_per_atom": 12.63, "magnetic_order": "ferromagnetic", "kind_of_order_is_decided_in_this_method": false, "net_moment_μB_per_formula_unit": 0.21, "formation_energy_with_spin_orbit_eV_per_atom": -0.535, "band_gap_with_spin_orbit_eV": 0.0, "dimensions_of_bonding": 3, "is_polar": false, "nearest_neighbours_Å": {"Ni–Al": 2.54, "Ni–Cu": 2.54, "Pt–Cu": 2.54}, "neighbours": {"Ni": "4 Cu at 2.54 Å, 4 Al at 2.54 Å and 6 Pt at 2.93 Å", "Pt": "4 Cu at 2.54 Å, 4 Al at 2.54 Å and 6 Ni at 2.93 Å", "Cu": "4 Ni at 2.54 Å, 4 Pt at 2.54 Å and 6 Al at 2.93 Å", "Al": "4 Ni at 2.54 Å, 4 Pt at 2.54 Å and 6 Cu at 2.93 Å"}, "lowest_mixture_of_other_formulas": [{"formula": "Ni3Al", "space_group": "Pm-3m", "share_of_atoms": 0.333, "formation_energy_eV_per_atom": -0.424, "structure_is_from": "the Materials Project"}, {"formula": "Pt2CuAl", "space_group": "I4/mmm", "share_of_atoms": 0.333, "formation_energy_eV_per_atom": -0.758, "structure_is_from": "Alexandria"}, {"formula": "PtAl", "space_group": "P2_13", "share_of_atoms": 0.167, "formation_energy_eV_per_atom": -1.11, "structure_is_from": "the Materials Project"}, {"formula": "Cu", "share_of_atoms": 0.167}], "energy_above_that_mixture_meV_per_atom": 33}, "notes_on_the_results": {"notes": ["In a separate calculation of its elastic constants at 0 K, a strain lowered the structure's energy, so it came out mechanically unstable. These values are for it undistorted.", "The magnetic order is undecided, since the lowest states are too close to rank with confidence. DFT often gives a metal weak moments that the real one lacks, so this one's may not be real.", "Its states at the Fermi level have no value with spin–orbit coupling, since the ground state and the further runs with it and without it don't all have the same net moment, which may or may not be the coupling's doing."]}, "run_times": {"relaxation_and_ground_state": ["The learned potential PET-OMat, first guess at the structure, which DFT may not use (4 atoms): 14 s on 4 vCPUs (AMD EPYC).", "Our DFT code, r²SCAN single point, 9 runs: from 4 s (4 atoms, 9×9×9 k-mesh, light settings) to 22 s (8 atoms, 432 k-points, spin-polarised, light settings) on 4 vCPUs (AMD EPYC), summing to 79 s.", "Our DFT code, r²SCAN relaxation, 4 runs (4 atoms): from 12 s (9×9×9 k-mesh, spin-polarised, 4 steps) to 18 s (16×16×16 k-mesh, 5 steps) on 4 vCPUs (AMD EPYC), summing to 58 s.", "Our DFT code, r²SCAN relaxation, 2 runs (4 atoms, 16×16×16 k-mesh, spin-polarised): 11 s (2 steps) and 12 s (4 steps) on 16 vCPUs (AMD EPYC).", "Our DFT code, r²SCAN single point with band energies (4 atoms, 16×16×16 k-mesh, bands at 145 k-points, spin-polarised): 23 s on 4 vCPUs (AMD EPYC).", "Our DFT code, r²SCAN single point with density of states (4 atoms, 14×14×14 k-mesh, spin-polarised): 19 s on 4 vCPUs (AMD EPYC).", "Our DFT code, r²SCAN+SOC single point with density of states (4 atoms, 14×14×14 k-mesh): 29 s on 16 vCPUs (AMD EPYC).", "Together these used 27 vCPU-minutes."]}}